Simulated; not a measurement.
{"formula": "TlCaTmBr6", "space_group": "P-31c", "property": "effective masses", "method": {"name": "r²SCAN+rVV10 without spin–orbit coupling or phonons, as the bare bands' conductivity masses, averaged over each edge's carriers at 300 K", "program": "Our DFT code and BoltzTraP2 26.3.1", "known_error": "Without spin–orbit coupling, masses in compounds of Tl, Pb, Bi, Po or At can be far off, and in our tests on two lead chalcogenides were about four times the measured ones or more."}, "notes": ["A carrier's mass is the harmonic mean over directions.", "The distance to the next band is the least at one k-point, among the states within 0.1 eV of the edge.", "Spin–orbit coupling on its heavy atoms can change the masses markedly.", "Real 4f levels, which are left out, can lie within the gap, and then take the place of a band edge.", "The remaining notes are on the crystal's structure and ground state.", "Tm is calculated as trivalent, with its 4f electrons held in the core, so their moment and levels are left out. Its PAW file is pslibrary's, regenerated with an added f projector that was set by agreement with VASP.", "Tm's empty 4f level may really lie below the conduction band, and narrow the gap.", "The gap in r²SCAN+rVV10 is usually too narrow, unless a real 4f level lies inside it.", "With spin–orbit coupling a gap in r²SCAN+rVV10 is usually too narrow, so it needn't be nearer the real one than the gap without.", "The ground state's values with spin–orbit coupling are our DFT code's without it, plus the changes that VASP finds in r²SCAN, since our DFT code can't add it with our PAW files that hold 4f electrons in the core."], "caution": "The crystal's structure or ground state is in some doubt; see the notes after the results.", "values": {"electron_mass_mₑ": 1.2, "electron_masses_by_direction_mₑ": {"in the ab plane": 1.4, "along c": 0.94}, "electron_density_of_states_mass_mₑ": 2.5, "effective_density_of_conduction_states_at_300_K_per_cm3": 1e+20, "conduction_bottom_at": "M", "distance_to_the_next_conduction_band_eV": 0.0, "hole_mass_mₑ": 0.8, "hole_masses_by_direction_mₑ": {"in the ab plane": 0.82, "along c": 0.76}, "hole_density_of_states_mass_mₑ": 0.76, "effective_density_of_valence_states_at_300_K_per_cm3": 1.7e+19, "valence_top_at": "Γ", "distance_to_the_next_valence_band_eV": 0.4}, "structure": {"cell": {"a": 7.318, "c": 13.657}, "sites": [["Tl", "2b", 0, 0, 0], ["Ca", "2c", "1/3", "2/3", 0.25], ["Tm", "2d", "2/3", "1/3", 0.25], ["Br", "12i", 0.0131, 0.3786, 0.6321]], "relaxed_in": "r²SCAN+rVV10", "starting_structure": "a calculated one from the Alexandria database"}, "ground_state": {"method": "r²SCAN+rVV10", "program": "our DFT code", "energy_above_hull_meV_per_atom": 19, "magnetic_order_without_4f_moments": "none"}, "notes_on_the_results": {"notes": ["The remaining notes are on the crystal's structure and ground state.", "The ground state's band edges weren't searched for again with spin–orbit coupling, so its gap with that may be too wide."]}, "run_times": {"this_property": ["Our DFT code, r²SCAN+rVV10 single point with band energies, 6 runs (18 atoms, 32 k-points): from 14 s (bands at 17 k-points) to 83 s (bands at 320 k-points) on 16 vCPUs (Intel Xeon), summing to 3.6 min.", "BoltzTraP2, band interpolation and Boltzmann transport (18 atoms, 8 bands, 422 irreducible k-points): 9 s on 4 vCPUs (AMD EPYC).", "Together these used 59 vCPU-minutes."]}}